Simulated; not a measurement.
{"formula": "Bi2Fe2O7", "space_group": "Fd-3m", "property": "magnetic moments under pressure", "method": {"name": "r²SCAN+U (U = 2.5 eV on Fe), from cells of slightly less and more volume with the shape and atoms relaxed, at 0 K", "program": "dft", "known_error": "In our tests of r²SCAN on three strongly magnetic metals, the net moment's fall with pressure was within 12% of the measured one in two of them, but three times too small in YFe₂, and in 29 crystals whose d ln m/d ln V was 1 or more, another meta-GGA found no magnetic order in half, and typically differed by a factor of two in the rest."}, "notes": ["The values leave out spin–orbit coupling.", "The remaining notes are on the crystal's structure and ground state.", "r²SCAN+U can choose the wrong magnetic order, or give one to a crystal that really has none."], "caution": "Some of these results are doubtful; see the notes after them.", "values": {"log_moment_slope_with_log_volume": 0.31, "hydrostatic_bulk_modulus_GPa": 172}, "structure": {"origin_choice": 2, "cell": {"a": 10.253}, "sites": [["Bi", "16c", 0, 0, 0], ["Fe", "16d", 0.5, 0.5, 0.5], ["O", "8a", 0.125, 0.125, 0.125], ["O", "48f", 0.4251, 0.125, 0.125]], "relaxed_in": "r²SCAN+U (U = 2.5 eV on Fe)", "starting_structure": "a guess, made by putting other elements into another crystal's structure, and relaxing or resizing it with learned potentials"}, "ground_state": {"method": "r²SCAN+U", "program": "dft", "energy_above_hull_meV_per_atom": 138, "magnetic_order": "ferromagnetic", "kind_of_order_is_decided_in_this_method": false}, "notes_on_the_results": {"notes": ["With 2% less and more volume (steps of 0.02 in ln V), and the shape and atoms relaxed, in the same magnetic order, the pressure changes by +3.59 and −3.28 GPa, which is a bulk modulus of 172 GPa.", "The integral of the spin density's size, which is 0.79 μB per atom, changes by −0.61% when squeezed and by +0.62% when stretched, so d ln m/d ln V is 0.31. The net moment doesn't change.", "Its elastic constants didn't settle whether the structure is mechanically stable, and these results are for it with its symmetry kept.", "The remaining notes are on the crystal's structure and ground state.", "The magnetic order is undecided, since the lowest states are too close to rank with confidence.", "The Fe ions lie on a symmetry axis and, by a rough count from the net moment, may have their d level partly filled. Uniform strains that split it led to no clearly lower state, but no run started from a Jahn–Teller distortion that alternates from ion to ion. So r²SCAN+U could have missed a gap that needs such a distortion, or an order of the orbitals or charges.", "The crystal comes out as a metal with its U, which suits insulators: a U favours moments, and an order of charges or orbitals that would open a gap can be missed."]}, "run_times": {"this_property": ["r²SCAN+U relaxation in a fixed cell, 3 runs (22 atoms, 7×7×7 k-mesh, spin-polarised, 3 steps): 17 to 19 s each on 16 vCPUs (AMD EPYC), summing to 55 s."]}}